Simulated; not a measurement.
{"formula": "SrCaYBiO6", "space_group": "P-1", "property": "phonon spectrum", "method": {"name": "harmonic phonons by finite displacements in r²SCAN", "program": "The DFT code for the forces and phonopy 4.13 for the interpolation, with our own scripts for the force constants and sums", "known_error": "In our tests of r²SCAN on insulators without moments, the highest optical frequency at Γ, without any longitudinal shift, was typically 1.3% from the measured one (91 crystals) and the entropy at 298 K 1.2% (62), with nine in ten within about 6 and 4%, but one soft polar mode was 30% too low."}, "notes": ["The force constants are from frozen waves at 8 distinct wavevectors, on a superlattice that is at least 11 Å across.", "The LO–TO splitting is from Born charges and ε∞ found by perturbation theory with r²SCAN.", "The optical frequencies at Γ are without the shift of the longitudinal modes.", "The sums over the modes are given whether or not the crystal survives to each temperature, and leave out anharmonicity and thermal expansion.", "An instability between the calculated wavevectors could be missed, as could a weak one to a uniform strain.", "The Debye temperature is that of a Debye spectrum with the same mean frequency, and can lie far from the usual one, which rests on the sound waves.", "The dispersion's lines are in the reciprocal axes of the conventional cell, and run from Γ up to the wave that doubles the primitive cell. A point with * is interpolated, which is least sure for the lowest branches, and can make a real mode imaginary. At ζ = 0 the longitudinal modes have their shift for that direction.", "Wavevectors q are in the reciprocal axes of the conventional cell.", "The vibrations are calculated without spin–orbit coupling, which can shift them with such heavy atoms.", "The remaining notes are on the crystal's structure and ground state.", "The gap in r²SCAN is typically 20 to 30% too narrow, by our tests."], "caution": "The crystal's structure or ground state is in some doubt; see the notes after the results.", "values": {"has_imaginary_modes": false, "highest_frequency_cm-1": 668, "optical_frequencies_at_gamma_cm-1": [75, 84, 106, 112, 113, 119, 119, 126, 129, 135, 139, 145, 150, 173, 174, 181, 188, 188, 202, 205, 207, 216, 227, 235, 238, 244, 246, 255, 263, 280, 280, 285, 305, 314, 325, 328, 336, 341, 361, 375, 380, 386, 387, 420, 430, 495, 506, 509, 511, 514, 522, 525, 549, 554, 627, 656, 659], "highest_longitudinal_frequency_at_gamma_cm-1": 665, "frequencies_at_zone_boundary_cm-1": {"q = (1/2, 1/2, 0)": [39, 69, 82, 85, 92, 102, 105, 108, 110, 117, 119, 120, 123, 124, 141, 157, 164, 177, 178, 180, 186, 189, 199, 202, 218, 219, 224, 229, 258, 269, 272, 277, 279, 292, 309, 322, 322, 328, 342, 345, 347, 355, 358, 365, 419, 422, 432, 437, 502, 505, 511, 512, 519, 525, 546, 549, 626, 636, 658, 662], "q = (0, 1/2, 0)": [56, 74, 87, 90, 93, 98, 103, 104, 113, 121, 124, 124, 139, 143, 148, 149, 158, 160, 180, 185, 198, 204, 205, 212, 214, 223, 236, 243, 253, 254, 265, 271, 278, 293, 294, 298, 330, 332, 341, 343, 358, 364, 369, 370, 402, 406, 427, 428, 492, 495, 508, 508, 514, 526, 542, 553, 641, 645, 658, 660], "q = (0, 0, 1/2)": [59, 61, 62, 64, 86, 99, 106, 106, 116, 119, 133, 136, 142, 143, 160, 164, 168, 171, 181, 184, 184, 188, 208, 209, 225, 230, 238, 238, 252, 252, 256, 257, 277, 283, 296, 299, 315, 327, 332, 337, 368, 376, 378, 380, 406, 407, 417, 422, 496, 500, 510, 512, 515, 521, 551, 551, 630, 631, 657, 659], "q = (1/2, 0, 0)": [65, 77, 81, 86, 89, 93, 96, 106, 109, 110, 116, 119, 146, 150, 150, 156, 157, 164, 174, 177, 194, 204, 205, 212, 215, 222, 234, 236, 242, 254, 254, 272, 288, 289, 294, 304, 330, 331, 336, 340, 344, 350, 365, 370, 422, 424, 435, 438, 479, 489, 507, 508, 519, 524, 542, 543, 641, 646, 656, 659], "q = (1/2, 0, 1/2)": [65, 77, 78, 87, 92, 96, 98, 100, 108, 115, 115, 133, 141, 145, 148, 153, 160, 163, 184, 187, 188, 194, 196, 208, 213, 225, 235, 246, 248, 252, 255, 269, 280, 290, 294, 311, 326, 333, 337, 339, 346, 354, 364, 371, 424, 427, 429, 432, 475, 483, 496, 496, 523, 535, 544, 549, 641, 647, 654, 659], "q = (0, 1/2, 1/2)": [72, 78, 80, 84, 85, 85, 103, 104, 110, 116, 120, 121, 147, 159, 160, 162, 169, 170, 176, 184, 194, 198, 205, 214, 215, 224, 237, 242, 245, 252, 264, 267, 271, 277, 305, 314, 332, 339, 342, 349, 349, 356, 362, 373, 414, 414, 418, 424, 476, 481, 498, 502, 522, 538, 546, 554, 641, 646, 657, 660], "q = (1/2, 1/2, 1/2)": [78, 83, 87, 87, 96, 97, 102, 108, 108, 112, 118, 120, 128, 130, 137, 142, 153, 165, 168, 177, 191, 196, 200, 212, 219, 221, 235, 245, 261, 264, 270, 285, 290, 290, 307, 310, 322, 326, 334, 340, 353, 358, 360, 362, 420, 423, 428, 435, 494, 496, 506, 516, 523, 530, 545, 548, 629, 636, 659, 662]}, "dispersion_cm-1": {"(ζ, 0, 0)": {"ζ = 0": [0, 0, 0, 75, 84, 107, 113, 115, 119, 119, 126, 129, 135, 139, 150, 158, 174, 174, 182, 188, 188, 204, 205, 213, 226, 229, 235, 240, 246, 254, 255, 263, 280, 280, 285, 305, 321, 326, 328, 336, 361, 375, 380, 386, 387, 420, 429, 436, 495, 507, 509, 511, 514, 525, 528, 549, 627, 650, 656, 659], "ζ = 1/4*": [43, 48, 79, 81, 88, 99, 104, 109, 111, 114, 123, 125, 131, 137, 149, 152, 163, 172, 179, 187, 197, 202, 205, 216, 222, 228, 235, 238, 245, 249, 255, 268, 280, 288, 290, 313, 316, 324, 333, 335, 355, 360, 372, 381, 403, 427, 432, 438, 486, 496, 505, 509, 521, 526, 538, 543, 634, 648, 656, 660], "ζ = 1/2": [65, 77, 81, 86, 89, 93, 96, 106, 109, 110, 116, 119, 146, 150, 150, 156, 157, 164, 174, 177, 194, 204, 205, 212, 215, 222, 234, 236, 242, 254, 254, 272, 288, 289, 294, 304, 330, 331, 336, 340, 344, 350, 365, 370, 422, 424, 435, 438, 479, 489, 507, 508, 519, 524, 542, 543, 641, 646, 656, 659]}, "(0, ζ, 0)": {"ζ = 0": [0, 0, 0, 75, 84, 111, 112, 113, 119, 119, 126, 129, 135, 139, 148, 150, 174, 178, 183, 188, 189, 203, 205, 208, 219, 228, 235, 238, 244, 246, 255, 269, 280, 285, 303, 314, 324, 328, 336, 341, 353, 375, 380, 386, 387, 389, 420, 437, 495, 507, 509, 512, 514, 525, 544, 549, 627, 654, 656, 659], "ζ = 1/4*": [45, 47, 80, 89, 93, 97, 106, 108, 112, 115, 118, 125, 132, 141, 150, 153, 164, 167, 182, 188, 197, 198, 206, 209, 218, 227, 234, 242, 246, 256, 261, 273, 276, 284, 302, 305, 326, 332, 334, 349, 351, 365, 378, 381, 393, 397, 424, 433, 495, 499, 507, 510, 515, 526, 543, 551, 633, 649, 657, 661], "ζ = 1/2": [56, 74, 87, 90, 93, 98, 103, 104, 113, 121, 124, 124, 139, 143, 148, 149, 158, 160, 180, 185, 198, 204, 205, 212, 214, 223, 236, 243, 253, 254, 265, 271, 278, 293, 294, 298, 330, 332, 341, 343, 358, 364, 369, 370, 402, 406, 427, 428, 492, 495, 508, 508, 514, 526, 542, 553, 641, 645, 658, 660]}, "(0, 0, ζ)": {"ζ = 0": [0, 0, 0, 83, 94, 106, 113, 113, 119, 119, 129, 134, 139, 145, 150, 152, 173, 174, 181, 188, 188, 205, 205, 215, 222, 234, 235, 243, 246, 250, 257, 263, 280, 280, 285, 307, 315, 328, 336, 341, 361, 375, 380, 386, 387, 406, 420, 430, 495, 507, 509, 514, 515, 522, 548, 554, 627, 634, 656, 659], "ζ = 1/4*": [31, 33, 60, 79, 85, 95, 105, 110, 120, 127, 129, 137, 142, 145, 154, 157, 168, 171, 180, 182, 186, 199, 211, 215, 222, 230, 238, 241, 248, 252, 255, 261, 278, 282, 288, 308, 311, 329, 334, 340, 364, 373, 380, 385, 394, 410, 417, 428, 495, 504, 509, 514, 514, 521, 549, 553, 628, 633, 657, 659], "ζ = 1/2": [59, 61, 62, 64, 86, 99, 106, 106, 116, 119, 133, 136, 142, 143, 160, 164, 168, 171, 181, 184, 184, 188, 208, 209, 225, 230, 238, 238, 252, 252, 256, 257, 277, 283, 296, 299, 315, 327, 332, 337, 368, 376, 378, 380, 406, 407, 417, 422, 496, 500, 510, 512, 515, 521, 551, 551, 630, 631, 657, 659]}}, "density_of_states": {"bin_width_cm-1": 40, "percent_of_modes": [0, 4, 13, 10, 9, 10, 9, 6, 9, 4, 6, 0, 8, 6, 0, 2, 5]}, "mean_frequency_cm-1": 293, "mean_frequency_by_element_cm-1": {"Sr": 141, "Ca": 185, "Y": 198, "Bi": 165, "O": 373}, "debye_temperature_of_the_mean_frequency_K": 562, "widest_gap_cm-1": 71, "branch_groups": [{"branches": 48, "range_cm-1": [0, 439], "kinetic_energy_percent": {"O": 51, "Sr": 12, "Ca": 12, "Y": 12, "Bi": 12}}, {"branches": 8, "range_cm-1": [475, 555], "kinetic_energy_percent": {"O": 97}}, {"branches": 4, "range_cm-1": [626, 668], "kinetic_energy_percent": {"O": 96}}], "zero_point_energy_meV_per_atom": 54.4, "vibrational_free_energy_meV_per_atom": {"50 K": 54, "100 K": 52, "200 K": 41, "298 K": 21, "600 K": -79, "1000 K": -269}, "vibrational_entropy_J_per_K_mol_atoms": {"50 K": 1.7, "100 K": 6.3, "200 K": 15.7, "298 K": 23.3, "600 K": 39.0, "1000 K": 51.3}, "isochoric_heat_capacity_J_per_K_mol_atoms": {"50 K": 3.9, "100 K": 9.9, "200 K": 17.3, "298 K": 20.6, "600 K": 23.7, "1000 K": 24.5}, "isochoric_specific_heat_at_298_K_J_per_g_K": 0.395, "mean_on_site_force_constant_N_per_m": {"Sr": 123, "Ca": 99, "Y": 245, "Bi": 484, "O": 155}, "rms_displacement_along_one_axis_at_298_K_Å": {"Sr": 0.082, "Ca": 0.103, "Y": 0.066, "Bi": 0.057, "O": 0.096}, "rms_displacement_along_one_axis_at_0_K_Å": {"Sr": 0.04, "Ca": 0.053, "Y": 0.034, "Bi": 0.026, "O": 0.061}, "rms_displacement_by_axis_at_298_K_Å": {"Sr": {"a": 0.083, "b": 0.081, "c": 0.082}, "Ca": {"a": 0.095, "b": 0.089, "c": 0.123}, "Y": {"a": 0.067, "b": 0.065, "c": 0.066}, "Bi": {"a": 0.057, "b": 0.056, "c": 0.058}, "O": {"a": 0.093, "b": 0.094, "c": 0.101}}}, "structure": {"cell": {"a": 5.788, "b": 5.964, "c": 8.309, "alpha": 90.01, "beta": 89.86, "gamma": 89.89}, "sites": [["Sr", "2i", 0.0106, 0.5501, 0.2491], ["Ca", "2i", 0.4864, 0.0485, 0.2502], ["Y", "1a", 0, 0, 0], ["Y", "1h", 0.5, 0.5, 0.5], ["Bi", "1b", 0, 0, 0.5], ["Bi", "1e", 0.5, 0.5, 0], ["O", "2i", 0.1164, 0.0294, 0.7406], ["O", "2i", 0.1903, 0.2895, 0.4474], ["O", "2i", 0.2052, 0.3071, 0.045], ["O", "2i", 0.294, 0.8091, 0.4384], ["O", "2i", 0.3154, 0.7948, 0.063], ["O", "2i", 0.4062, 0.5585, 0.7589]], "relaxed_in": "r²SCAN", "starting_structure": "a calculated one from the Materials Project"}, "ground_state": {"method": "r²SCAN", "program": "dft", "energy_above_hull_meV_per_atom": 3, "magnetic_order": "none"}, "notes_on_the_results": {"notes": ["The zone's boundary is listed only where a wave doubles the cell. The softest mode there has 37% of its kinetic energy on Ca, 26% on O, 20% on Bi and 11% on Y, and moves the atoms mostly along c. Ca moves furthest.", "The remaining notes are on the crystal's structure and ground state.", "Learned potentials relaxed some other structures of this formula and put them higher, and DFT didn't calculate them, so one may still be lower."]}, "run_times": {"this_property": ["r²SCAN single point, 289 runs: from 6 s (20 atoms, 64 k-points) to 66 s (40 atoms, 32 k-points) on 16 vCPUs, summing to 95 min.", "r²SCAN DFPT permittivity and Born charges with their ground state (20 atoms, 60 k-points, further k-points of its own for the field's response): 30 s on 16 vCPUs (Intel Xeon).", "phonopy, phonon spectrum and thermal properties from given force constants (20 atoms): 22 s on 4 vCPUs (Intel Xeon).", "phonopy, phonon density of states from given force constants (20 atoms): 8 s on 4 vCPUs (Intel Xeon).", "phonopy, phonon dispersion from given force constants (20 atoms): 1 s on 4 vCPUs (Intel Xeon).", "Together these used 25 vCPU-hours."]}}